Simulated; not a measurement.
{"step": "AlCl* + H* → Al* + HCl*", "face": "CoAl(110)", "about": "Part of a network of reactions for the thermal atomic layer deposition of CoAl on itself. The slab was cut from the crystal at rev-vdW-DF2's lattice (a = 2.839 Å), and is 6.2 Å thick, with its lowest 50% of atoms held and Al and Co outermost. It's the face that NiAl and RhAl have lowest in rev-vdW-DF2, and its surface energy is 5% above that of CoAl's own lowest, (210), at the middle of the film's range of chemical potentials. In rev-vdW-DF2's tests of this slab with Cl, CO and an adatom, a finer k-mesh than the energies' moved an energy of adsorption by up to 0.02 eV (0.8%), a wider cell (where the site was the same) by 0.006 eV (0.3%), and more held layers by 0.04 eV (1.9%), where the percentages are of those energies' mean size. The clean slab has no moment in rev-vdW-DF2, but r²SCAN+rVV10 has a magnetic state that is 41 meV an atom lower, which isn't used.", "method": "Plane-wave PAW DFT in our DFT code. rev-vdW-DF2 made the structures and vibrations, from starts that learned potentials proposed, and r²SCAN+rVV10, optB88-vdW and RPBE are single points on those structures. optB88-vdW is close kin to rev-vdW-DF2, so their agreement shows little, and RPBE has no dispersion, so it binds large fragments too weakly. A star marks what is adsorbed. Each fragment is alone in its cell on a clean face, where a film that grows is crowded and rough. Energies are electronic, with no zero-point energy unless they say so. The slab is Al32Co32, with its lowest 32 atoms held, in a cell of 0.91 nm² by 25 Å, with a dipole correction. Its k-mesh is 2×2 shifted for structures and 3×3 shifted for energies, which are extrapolated from a Gaussian smearing of 0.2 eV. Each energy had a search for lower electronic states. rev-vdW-DF2's also tested for a magnet, and the other methods have spin only where it found one. Wavenumbers are with the slab held still, so by the reduced mass the stretch of a bond to one of its atoms is too low, by up to about half where that atom is much the lighter. Reactants and products are each at their lowest found, and apart, from runs that aren't among those timed here. Atoms count as bonded within 1.22 times the sum of their covalent radii plus 0.1 Å, and hollows of different stacking aren't told apart.", "search": "The learned potential PET-MAD began 18 scans and 40 guesses with the bonds half made, and refined the lowest. DFT tried 1 of the lowest paths, and a lower one may exist. Moves between sites and conformers are taken to be faster than the step. One calculator jumped between all these structures, which is the likely cause of any warning on its trajectory's energy.", "known_errors": ["Against 15 barriers of small molecules on Ru, Rh, Ir and NiAl, derived from measurements (three are those of functionals that match molecular beams, one of them RPBE), the mean absolute error was 0.41 eV (46% of the mean size) in rev-vdW-DF2, 0.50 (55%) in r²SCAN+rVV10, 0.35 (39%) in optB88-vdW and 0.16 (18%) in RPBE. On average rev-vdW-DF2 put the 7 from the gas 0.56 eV (77%) too low, the 5 splittings on the surface 0.29 eV (31%) too low and the 3 recombinations 0.28 eV (22%) too high. In rev-vdW-DF2, 29 differences between them of over 0.2 eV (0.87 on average) were 58% off, and 86% had the right sign. So rev-vdW-DF2 missed our pass mark (0.2 eV and 25%, with differences under 50% off and 85% right in sign). RPBE met it. Trends between faces are barely tested. No measured case had a halogen, a precursor or a large ligand, or was on Mo or a silicide.", "In all 26 whole reactions that were checked against tabulated enthalpies (of metal halides, carbonyls and RuO₄), all four methods put the way from the gaseous precursor to the film too far uphill, by a mean 1.6 to 1.9 eV a molecule (47% to 57% of the mean size). Their spread doesn't show this error, and how it's shared among the steps is unknown.", "A random 162 steps were searched again on PET-MAD alone, about three times as hard and from another seed. In rev-vdW-DF2 its top was over 0.1 eV lower (about 14% of a typical barrier) in 24, and that much higher in 11. Only 10 of the lower ones were converged saddles that lead to the products, and those were at most 0.5 eV lower.", "As a test of the program alone, VASP made r²SCAN+rVV10 single points on the same structures for 1099 steps of smaller fragments without spin. Its barriers differed from our DFT code's by a mean 0.004 eV (0.6% of their mean size), and by at most 0.03."], "outcome": "In DFT a rough band between a minimum of the reactants and one of the products showed no saddle above both, so the top is the highest minimum on it.", "top_above_the_reactants_eV": {"rev-vdW-DF2": 2.46, "r²SCAN+rVV10": 2.77, "optB88-vdW": 2.45, "RPBE": 2.5, "range": "0.32 eV, 13% of their mean size (0.32 eV without RPBE)"}, "reaction_energy_eV": {"rev-vdW-DF2": 2.52, "r²SCAN+rVV10": 2.82, "optB88-vdW": 2.51, "RPBE": 2.55, "range": "0.31 eV, 12% of their mean size (0.31 eV without RPBE)", "signs": "agree"}, "rates": {"about": "By transition-state theory, at kT/h over the highest in free energy of the top and the two sides, with no tunnelling, diffusion or count of equivalent paths. Where two fragments meet, a constant is per site, and is to be multiplied by both coverages. The adsorbate's atoms vibrate harmonically on a rigid slab, with imaginary modes and those under 50 cm⁻¹ raised to that, which understates the entropy of what is loosely bound.", "°C": [200, 300, 400], "forward": {"rev-vdW-DF2_zero_point_change_to_the_top_eV": -0.01, "rev-vdW-DF2_prefactor_over_the_top_at_300_°C_per_s": "8.4e+13", "log10_rate_constant_per_s": {"rev-vdW-DF2": [-13.1, -8.2, -4.8], "r²SCAN+rVV10": [-16.2, -10.8, -7.0], "optB88-vdW": [-13.0, -8.2, -4.8], "RPBE": [-13.3, -8.4, -5.0], "range": [3.2, 2.6, 2.2], "range_without_RPBE": [3.2, 2.6, 2.2]}}, "backward": "In every method its free energy only falls, so it's at the theory's ceiling of kT/h, about 1e13 per s."}, "in_rev-vdW-DF2": {"apart": {"AlCl*": "Al to 2 Al and 2 Co", "H*": "H to 2 Co", "Al*": "Al to 2 Al and 2 Co", "HCl*": "no bond to the slab"}, "along_the_path": {"before": {"eV_against_the_top_on_the_structures_mesh": -2.26, "parting_Al1–Cl2_Å": 2.1, "forming_Cl2–H3_Å": 4.45, "bonded": "Al to 2 Al and 2 Co; H to 1 Co"}, "top": {"eV_against_the_top_on_the_structures_mesh": 0.0, "parting_Al1–Cl2_Å": 4.44, "forming_Cl2–H3_Å": 1.34, "bonded": "Al to 2 Al and 2 Co"}, "after": {"eV_against_the_top_on_the_structures_mesh": 0.0, "parting_Al1–Cl2_Å": 4.44, "forming_Cl2–H3_Å": 1.34, "bonded": "Al to 2 Al and 2 Co"}}, "at_the_top": {"bonds_to_the_slab_Å": {"Al1–Co(s)": [2.3, 2.31], "Al1–Al(s)": [2.73, 2.74]}, "own_bonds_Å": {"Cl2–H3": 1.34}, "bader_charge_e": 0.73, "bader_charges_e": {"Al1": 0.86, "Cl2": -0.36, "H3": 0.24}, "work_function_eV": {"clean": 5.0, "with_it": 5.05}, "d_band_centre_of_the_bonded_atoms_when_clean_eV": -0.72, "largest_move_of_a_slab_atom_Å": 0.13, "wavenumbers_cm-1": "13i 23 62 176 187 216 292 310 2210", "structure_Å": "Al1 0.00 0.00 1.67; Cl2 -4.04 0.73 3.38; H3 -4.21 0.67 2.05; Al(s) -1.69 1.21 -0.10; Al(s) 1.73 -1.20 -0.09; Co(s) 0.84 1.17 -0.13; Co(s) -0.80 -1.17 -0.14"}}, "notes": ["In rev-vdW-DF2, r²SCAN+rVV10, optB88-vdW, RPBE the top lies below the reactants or the products, so the barrier is only the rise to the higher of those."], "run_times": ["a search for a fragment's poses with the learned potential PET-MAD (66 atoms): 216 s on 16 vCPUs (AMD EPYC).", "a search for a step's saddles with the learned potential PET-MAD (67 atoms): 1,638 s on 16 vCPUs (AMD EPYC).", "rev-vdW-DF2 search for a saddle and its ends in our DFT code, with the learned potential PET-MAD choosing the steps (67 atoms): 834 s on 16 vCPUs (AMD EPYC).", "rev-vdW-DF2 relaxation of a slab in our DFT code (64 atoms): 17 s on 16 vCPUs (AMD EPYC).", "rev-vdW-DF2 single point on a slab in our DFT code, with a search for lower electronic states, 3 runs (64 to 67 atoms): 11 to 374 s each on 16 vCPUs (AMD EPYC).", "r²SCAN+rVV10 single point on a slab in our DFT code, with a search for lower electronic states, 2 runs (64 to 67 atoms): 66 to 93 s each on 16 vCPUs (AMD EPYC).", "optB88-vdW single point on a slab in our DFT code, with a search for lower electronic states, 2 runs (64 to 67 atoms): 23 to 55 s each on 16 vCPUs (AMD EPYC).", "RPBE single point on a slab in our DFT code, with a search for lower electronic states, 2 runs (64 to 67 atoms): 18 to 39 s each on 16 vCPUs (AMD EPYC).", "rev-vdW-DF2 force constants of an adsorbate by finite differences in our DFT code (67 atoms): 189 s on 16 vCPUs (AMD EPYC)."]}